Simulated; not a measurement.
{"formula": "Ba4CaTe5", "space_group": "R-3m", "property": "spin–orbit splittings at the band edges", "method": {"name": "r²SCAN with spin–orbit coupling", "program": "dft", "known_error": "In our tests on 11 semiconductors with no atom heavier than tellurium, r²SCAN's split-off energies were typically 5% under the measured ones (in Carrier and Wei, arXiv:cond-mat/0403409), while its gaps are usually too narrow, and its spin splittings have had only one test against measurement (Sakano et al., arXiv:1205.3005)."}, "notes": ["The bands, and so the gap, were made self-consistent with spin–orbit coupling, with no atom moved.", "The crystal has an inversion, which with time reversal keeps every level twofold, so no band's spins are split.", "Coordinates of k are in the reciprocal axes of the conventional cell.", "The remaining notes are on the crystal's structure and ground state.", "The gap in r²SCAN+rVV10 is typically 20 to 30% too narrow, by our tests.", "With spin–orbit coupling a gap in r²SCAN+rVV10 is usually too narrow, so it needn't be nearer the real one than the gap without."], "values": {"r²SCAN_gap_without_the_coupling_eV": 1.86, "r²SCAN_gap_with_the_coupling_eV": 1.62, "valence_top_at": "Γ", "conduction_bottom_at": "zone-boundary point k = (0, 0.5, 1)", "valence_spin_splitting_meV": 0, "valence_spin_splitting_coefficient_α_eV_Å": 0, "conduction_spin_splitting_meV": 0, "conduction_spin_splitting_coefficient_α_eV_Å": 0}, "structure": {"cell": {"a": 4.863, "c": 59.753}, "sites": [["Ba", "6c", 0, 0, 0.2012], ["Ba", "6c", 0, 0, 0.3963], ["Ca", "3a", 0, 0, 0], ["Te", "3b", 0, 0, 0.5], ["Te", "6c", 0, 0, 0.0975], ["Te", "6c", 0, 0, 0.3051]], "relaxed_in": "r²SCAN+rVV10", "starting_structure": "a calculated one from the Alexandria database"}, "ground_state": {"method": "r²SCAN+rVV10", "program": "dft", "energy_above_hull_meV_per_atom": 18, "magnetic_order": "none"}, "notes_on_the_results": {"notes": ["Without the coupling, the valence edge at Γ has three levels within 72 meV. With it, the second pair of levels there lies 49 meV lower than the first, and the third 528 meV lower. The closest fit to one threefold level has a split-off energy of 500 meV. That doesn't count as a value, since without the coupling another level lies 461 meV lower, and the coupling here may be strong enough to mingle the two.", "Without the coupling, the conduction edge isn't a threefold level that lies clear of the other bands, so it gets no split-off energy."]}, "run_times": {"this_property": ["r²SCAN single point, 2 runs (10 atoms): 7 s (25 k-points) and 12 s (121 k-points) on 4 vCPUs (AMD EPYC).", "r²SCAN single point with band energies, 3 runs (10 atoms, 25 k-points): from 11 s (bands at 19 k-points) to 19 s (bands at 40 k-points) on 4 vCPUs (AMD EPYC), summing to 44 s.", "r²SCAN+SOC single point with band energies (10 atoms, 25 k-points, with a search for the band edges over many further k-points): 23 s on 16 vCPUs (AMD EPYC).", "Together these used 10 vCPU-minutes."]}}